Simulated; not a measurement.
{"formula": "KAgMgCl6", "space_group": "C2", "property": "spin–orbit splittings at the band edges", "method": {"name": "r²SCAN with spin–orbit coupling", "program": "dft", "known_error": "In our tests on 11 semiconductors with no atom heavier than tellurium, r²SCAN's split-off energies were typically 5% under the measured ones (in Carrier and Wei, arXiv:cond-mat/0403409), while its gaps are usually too narrow, and its spin splittings have had only one test against measurement (Sakano et al., arXiv:1205.3005)."}, "notes": ["The bands, and so the gap, were made self-consistent with spin–orbit coupling, with no atom moved.", "Coordinates of k are in the reciprocal axes of the conventional cell."], "caution": "The crystal's structure or ground state is in some doubt; see the notes after the results.", "structure": {"cell": {"a": 6.871, "b": 10.385, "c": 6.87, "beta": 95.68}, "sites": [["K", "2a", 0, 0, 0], ["Ag", "2b", 0, 0.3158, 0.5], ["Mg", "2b", 0, 0.6714, 0.5], ["Cl", "4c", 0.1289, 0.481, 0.7057], ["Cl", "4c", 0.1767, 0.7928, 0.7505], ["Cl", "4c", 0.1877, 0.1606, 0.6842]], "relaxed_in": "r²SCAN+rVV10", "starting_structure": "a calculated one from the Alexandria database"}, "values": {"r²SCAN_gap_without_the_coupling_eV": 0.55, "r²SCAN_gap_with_the_coupling_eV": 0.54, "valence_top_at": "zone-boundary point k = (0, 0, 0.5)", "conduction_bottom_at": "near k = (0.03, 0.56, −0.5)", "valence_spin_splitting_meV": 0, "valence_spin_splitting_coefficient_α_eV_Å": "under 0.05", "conduction_spin_splitting_meV": 6}, "ground_state": {"method": "r²SCAN+rVV10", "program": "dft", "energy_above_hull_meV_per_atom": 84, "magnetic_order": "none"}, "notes_on_the_results": {"notes": ["Without the coupling, neither edge is a threefold level that lies clear of the other bands, so no split-off energy is given.", "Spins at the valence edge: the band's two branches lie within 1 meV of each other. Near the zone-boundary point k = (0, 0, 0.5) they have no splitting that is linear in k, or one with a coefficient under 0.05 eV Å. The fit gives about 0.037, which is too small to be resolved here.", "Spins at the conduction edge: the band's two branches lie 6.3 meV apart. The edge is a valley away from the k-points at which time reversal makes them meet, so it has no linear coefficient.", "The remaining notes are on the crystal's structure and ground state.", "At its size, the gap in r²SCAN+rVV10 is typically 20 to 40% too narrow, by our tests, and can be under half the real one."]}, "run_times": {"this_property": ["r²SCAN single point, 2 runs (9 atoms): 13 s (45 k-points) and 32 s (180 k-points) on 4 vCPUs (Intel Xeon).", "r²SCAN single point with band energies (9 atoms, 5×5×5 k-mesh, bands at 165 k-points): 21 s on 16 vCPUs (Intel Xeon).", "r²SCAN single point with band energies, 2 runs (9 atoms, 5×5×5 k-mesh): 25 s (bands at 11 k-points) and 27 s (bands at 25 k-points) on 4 vCPUs (Intel Xeon).", "r²SCAN+SOC single point with band energies (9 atoms, 60 k-points, with a search for the band edges over many further k-points): 46 s on 16 vCPUs (Intel Xeon).", "Together these used 24 vCPU-minutes."]}}